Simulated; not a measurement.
{"formula": "KCrP4O12", "space_group": "C2/m", "property": "Bader charges", "method": {"name": "r²SCAN+U (U = 1 eV on Cr), with Bader's analysis of the density", "program": "our DFT code", "known_error": "In our tests on over 100 crystals, our DFT code's and VASP's mean charges of an element differed by 0.01 e in the median, and by about 0.3 e at most, in perchlorates, where our DFT code's match a calculation with all the electrons."}, "notes": ["Sites are numbered by element in the order of the structure's list, and are given only where an element's atoms differ by 0.05 e or more.", "A Bader charge is not an oxidation state: in a salt it's usually smaller, and in an alloy it also counts how the atoms share the space.", "Our own script averages the atoms' charges, and gives any maximum of the density on a bond between two like atoms of a non-metal or metalloid to those atoms.", "The remaining notes are on the crystal's structure and ground state.", "In our tests on oxides, the gap in r²SCAN with a U missed measured ones by 0.5 eV on average, and was about as often too wide as too narrow.", "r²SCAN+U can choose the wrong magnetic order, or give one to a crystal that really has none."], "caution": "The crystal's structure or ground state is in some doubt; see the notes after the results.", "values": {"mean_charges_e": {"K": 0.91, "Cr": 2.02, "P": 3.88, "O": -1.54}, "charges_of_unlike_sites_e": {"O1": -1.59, "O2": -1.6, "O3": -1.54, "O4": -1.6, "O5": -1.5, "O6": -1.49, "O7": -1.5}, "mean_basin_volumes_Å3": {"K": 20.5, "Cr": 7.6, "P": 2.9, "O": 16.4}}, "structure": {"cell": {"a": 16.937, "b": 12.275, "c": 5.157, "beta": 101.34}, "sites": [["K", "4i", 0.0907, 0, 0.7425], ["Cr", "4e", 0.25, 0.25, 0], ["P", "8j", 0.0769, 0.2221, 0.1649], ["P", "8j", 0.189, 0.3798, 0.4681], ["O", "4g", 0, 0.285, 0], ["O", "4i", 0.3415, 0, 0.6109], ["O", "8j", 0.0533, 0.1229, 0.289], ["O", "8j", 0.1077, 0.3149, 0.382], ["O", "8j", 0.1372, 0.2117, 0.9868], ["O", "8j", 0.2158, 0.3751, 0.7611], ["O", "8j", 0.25, 0.3472, 0.3069]], "relaxed_in": "r²SCAN+U (U = 1 eV on Cr)", "starting_structure": "a guess, made by putting other elements into another crystal's structure, and relaxing or resizing it with learned potentials"}, "ground_state": {"method": "r²SCAN+U", "program": "our DFT code", "energy_above_hull_meV_per_atom": 0, "magnetic_order": "ferromagnetic", "kind_of_order_is_decided_in_this_method": false}, "notes_on_the_results": {"notes": ["The basins leave out 10% of the cell, where the density is under 0.001 electrons per bohr³.", "The remaining notes are on the crystal's structure and ground state.", "The magnetic order is undecided, since the lowest states are too close to rank with confidence.", "The gap depends on the order: in r²SCAN+U and on the same k-points, another state, with opposed spins and no net moment, has a gap that is 0.07 eV wider."]}, "run_times": {"this_property": ["Our DFT code, r²SCAN+U single point with Bader charges (36 atoms, 84 k-points, spin-polarised): 84 s on 16 vCPUs (Intel Xeon)."]}}